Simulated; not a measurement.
{"formula": "CaLa3P4", "space_group": "Pm-3m", "property": "plasma frequency and Fermi velocity", "method": {"name": "r²SCAN+rVV10", "program": "The DFT code and BoltzTraP2 26.3.1", "known_error": "In our tests on 28 metals, its plasma frequencies missed the measured ones by 13% in the median and were mostly too high, most of all in the magnets Fe and FeSn, at 1.7 and 2.6 times the measured."}, "notes": ["BoltzTraP2 interpolated the bands from 56 irreducible k-points. The sums over the Fermi surface are at 300 K, without spin–orbit coupling. The plasma frequency is Drude's, unscreened. All electrons are taken to have one mean free path λ, which isn't calculated. Correlations that make electrons heavier are left out."], "values": {"plasma_frequency_eV": 2.89, "rms_fermi_velocity_1e5_m_per_s": 3.55, "resistivity_times_mean_free_path_1e-16_ohm_m2": 21.5}, "structure": {"cell": {"a": 6.004}, "sites": [["Ca", "1a", 0, 0, 0], ["La", "3c", 0, 0.5, 0.5], ["P", "1b", 0.5, 0.5, 0.5], ["P", "3d", 0.5, 0, 0]], "relaxed_in": "r²SCAN+rVV10", "starting_structure": "a calculated one from the Alexandria database"}, "ground_state": {"method": "r²SCAN+rVV10", "program": "dft", "energy_above_hull_meV_per_atom": 109, "magnetic_order": "none"}, "notes_on_the_results": {"notes": ["On their own k-mesh, these sums have 0.69 states per eV and atom at the Fermi level."]}, "run_times": {"this_property": ["r²SCAN+rVV10 single point with band energies, 2 runs (8 atoms, 256 k-points): 11 s (bands at 28 k-points) and 15 s (bands at 56 k-points) on 4 vCPUs (AMD EPYC).", "r²SCAN+rVV10 single point with band energies (8 atoms, 256 k-points, bands at 320 k-points): 10 s on 16 vCPUs (AMD EPYC).", "BoltzTraP2, band interpolation and Boltzmann transport, 2 runs (8 atoms, 9 bands): 3 s (28 irreducible k-points) and 3 s (56 irreducible k-points) on 4 vCPUs (Intel Xeon).", "Together these used 4.8 vCPU-minutes."]}}